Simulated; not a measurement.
{"formula": "KSrMoCl6", "space_group": "P-31c", "property": "band gap", "method": {"name": "HSE06, without phonons or spin–orbit coupling", "program": "dft", "known_error": "In our one test on a magnet of a 4d or 5d metal HSE06's gap was about 2 eV wider than the measured one, and in 44 magnetic insulators of 3d metals it missed by 0.7 eV on average."}, "notes": ["The least direct gap is taken within one spin.", "HSE06's band edges were sought on its k-mesh, at points where the ground state's bands lie at or near their edges, and where its own levels pointed to a narrower gap. So a place that symmetry doesn't fix is usually taken from those bands, and is only rough.", "Excitations within a partly filled d shell can absorb light far below this gap.", "An atomic sphere holds only a third to three quarters of a 4d or 5d ion's spin.", "Coordinates of k are in the reciprocal axes of the conventional cell.", "The remaining notes are on the crystal's structure and ground state.", "r²SCAN+U+rVV10 can choose the wrong magnetic order, or give one to a crystal that really has none."], "caution": "The crystal's structure or ground state is in some doubt; see the notes after the results.", "values": {"band_gap_eV": 3.82, "gap_type": "between opposite spins", "valence_top_at": "near k = (0.5, −0.11, 0.33)", "conduction_bottom_at": "M", "least_direct_gap_eV": 4.11, "least_direct_gap_at": "near k = (0.5, −0.22, 0.33)", "sizes_of_the_largest_moments_within_atomic_spheres_μB": {"Mo": 2.13}}, "structure": {"cell": {"a": 7.066, "c": 12.436}, "sites": [["K", "2b", 0, 0, 0], ["Sr", "2c", "1/3", "2/3", 0.25], ["Mo", "2d", "2/3", "1/3", 0.25], ["Cl", "12i", 0.0435, 0.3858, 0.6339]], "relaxed_in": "r²SCAN+U+rVV10 (U = 2.7 eV on Mo)", "starting_structure": "a calculated one from the Alexandria database"}, "ground_state": {"method": "r²SCAN+U+rVV10", "program": "dft", "energy_above_hull_meV_per_atom": 42, "band_gap_eV": 3.92, "magnetic_order": "ferromagnetic", "kind_of_order_is_decided_in_this_method": false}, "notes_on_the_results": {"notes": ["The valence top is in the majority spin, and the conduction bottom in the other.", "At their nearest, the two edges' k-points lie 0.20 Å⁻¹ apart.", "The remaining notes are on the crystal's structure and ground state.", "The magnetic order is undecided, since the lowest states are too close to rank with confidence. The spins lie 7.1 Å or more apart and hardly couple, so they would be paramagnetic at all but the lowest temperatures.", "The gap depends on the order: in r²SCAN+U+rVV10 and on the same k-points, another state, with opposed spins and no net moment, has a gap that is 0.08 eV wider.", "The gap in r²SCAN+U+rVV10 may be too narrow, but a U on Mo or W can also open a gap in a crystal that is really a metal."]}, "run_times": {"this_property": ["HSE06 single point with band energies (18 atoms, 12 k-points, bands at 4 k-points, spin-polarised): 27 s on 16 vCPUs (AMD EPYC).", "PBEsol+U single point (18 atoms, 2×2×2 k-mesh, spin-polarised): 20 s on 4 vCPUs (Intel Xeon).", "HSE06 single point (18 atoms, 12 k-points, spin-polarised): 23 s on 16 vCPUs (Intel Xeon).", "Together these used 15 vCPU-minutes."]}}